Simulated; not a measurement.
{"formula": "Pd8SnSi2", "space_group": "C2/m", "property": "electric field gradients and quadrupole couplings", "method": {"name": "r²SCAN", "program": "our DFT code", "known_error": "In our tests on 74 crystals, 83 quadrupole couplings of various elements lay typically 10% from the measured ones, and within 25% four times in five, though small ones can be far off."}, "notes": ["The gradients are for atoms at rest. Vzz is the tensor's principal value of largest size. A coupling is the size of eQVzz/h, for the isotope's tabulated quadrupole moment Q (Stone, IAEA, INDC(NDS)-0833, 2021). A site's number counts its element's sites in the structure's order.", "Spin–orbit coupling is left out, which can move the gradients at and beside Sn. In our tests it moved some heavy elements' by next to nothing, and Bi's in Bi₂Se₃ by over half."], "caution": "Some of these results are doubtful; see the notes after them.", "structure": {"cell": {"a": 14.762, "b": 3.893, "c": 6.228, "beta": 110.69}, "sites": [["Pd", "4i", 0.096, 0, 0.4777], ["Pd", "4i", 0.1777, 0, 0.9548], ["Pd", "4i", 0.3025, 0, 0.6889], ["Pd", "4i", 0.4636, 0, 0.2511], ["Sn", "2a", 0, 0, 0], ["Si", "4i", 0.3113, 0, 0.3101]], "relaxed_in": "r²SCAN", "starting_structure": "a calculated one from the Alexandria database"}, "values": {"sites": {"Pd1": {"Vzz_1e21_V_per_m2": -3.12, "asymmetry": 0.22, "Vzz_axis": "at 74° to its shortest bond (to Si)", "isotope": "105Pd", "quadrupole_coupling_size_MHz": 49.8, "highest_NQR_line_MHz": 14.8}, "Pd2": {"Vzz_1e21_V_per_m2": 2.14, "asymmetry": 0.19, "Vzz_axis": "along c", "isotope": "105Pd", "quadrupole_coupling_size_MHz": 34.2, "highest_NQR_line_MHz": 10.2}, "Pd3": {"Vzz_1e21_V_per_m2": -1.71, "asymmetry": 0.91, "Vzz_axis": "at 56° to its shortest bond (to Si)", "isotope": "105Pd", "quadrupole_coupling_size_MHz": 27.4, "highest_NQR_line_MHz": 7.34}, "Pd4": {"Vzz_1e21_V_per_m2": 7.22, "asymmetry": 0.0, "Vzz_axis": "at 18° to its shortest bond (to Si)", "isotope": "105Pd", "quadrupole_coupling_size_MHz": 115, "highest_NQR_line_MHz": 34.6}, "Sn": {"Vzz_1e21_V_per_m2": -12.0, "asymmetry": 0.56}, "Si": {"Vzz_1e21_V_per_m2": -1.01, "asymmetry": 0.17}}}, "ground_state": {"method": "r²SCAN", "program": "our DFT code", "energy_above_hull_meV_per_atom": 39, "magnetic_order": "none"}, "notes_on_the_results": {"notes": ["By Löwdin's projections, Pd1's d orbitals hold 9.36 electrons, and dxy + dx²−y² − (dxz + dyz)/2 − dz² is −0.09, with z along the axis of Vzz; Pd2's d orbitals hold 9.33 electrons, and dxy + dx²−y² − (dxz + dyz)/2 − dz² is +0.02, with z along the axis of Vzz; Pd4's d orbitals hold 9.36 electrons, and dxy + dx²−y² − (dxz + dyz)/2 − dz² is +0.11, with z along the axis of Vzz. These counts move charge from anions to cations, so they compare only between sites with like neighbours, and to about 0.03 electron. A positive imbalance makes Vzz more positive, but uneven p orbitals, which aren't counted, often outweigh it.", "The gradient at Pd1, Pd2, Pd3 and Pd4 is what is left of large parts that cancel. In our repeats of gradients over 0.3 × 10²¹ V/m² that passed our other checks, our DFT code's and VASP's sizes differed by over a quarter at 3 of 36 sites of Pd and 12 of 55 of Pt.", "At Sn and Si, a coarser mesh of k-points may change the gradient by up to a quarter, or by 0.04 × 10²¹ V/m² where it is small.", "Where the asymmetry is near 1, Vzz's sign and axis say little."]}, "run_times": {"this_property": ["Our DFT code, r²SCAN single point with electric field gradients, 2 runs (11 atoms): 14 s (600 k-points) and 25 s (1,250 k-points) on 16 vCPUs (AMD EPYC).", "Our DFT code, r²SCAN single point (11 atoms, 600 k-points): 23 s on 16 vCPUs (AMD EPYC).", "Together these used 17 vCPU-minutes."]}}